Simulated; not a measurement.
{"formula": "C7H11N3O5", "space_group": "P2_1", "property": "relaxed structure and formation energy", "method": {"name": "r²SCAN+rVV10", "program": "dft", "known_error": "On molecular and organic crystals with hydrogen in our tests, none with a Hubbard U, it put 14 formation energies 0.1 eV per atom below their measured enthalpies, and made volumes 5% too small, on average. Its competing phases and elements may have used any of our builds. Put on one zero, their energies agreed within 0.13 meV per atom in nine of ten, but about one magnetic run in fifty ended in another state."}, "notes": ["The hull is built from a list of measured and predicted phases of these elements, in the same method. Most of those were relaxed by a learned potential and then loosely by DFT, which in a few left the potential's cell as it was.", "The formation energy leaves out zero-point energy, which matters with so much hydrogen, and in our tests those of compounds rich in N–H bonds lay 0.06 to 0.19 eV per atom below their measured enthalpies.", "The cohesive energy is relative to free atoms, and not to free molecules.", "An organic compound can lie far above the hull and still keep, since its bonds change only over high barriers.", "The groups are judged by their atoms' distances, and leave out bonds to metals.", "A label such as C1 counts that element's sites, in the structure's order.", "The formation energy is relative to graphite, H₂ molecules, O₂ molecules and N₂ molecules.", "Our list of phases has no other structure of this formula, so none was compared.", "In a crystal of molecules, the gap in r²SCAN+rVV10 was typically 35 to 45% narrower than by G₀W₀ in our tests."], "structure": {"cell": {"a": 8.346, "b": 5.126, "c": 10.142, "beta": 96.47}, "sites": [["C", "2a", 0.0007, 0, 0.1679], ["C", "2a", 0.0806, 0.87, 0.2922], ["C", "2a", 0.1563, 0.6219, 0.8003], ["C", "2a", 0.1699, 0.2766, 0.6317], ["C", "2a", 0.2647, 0.4151, 0.7478], ["C", "2a", 0.3337, 0.66, 0.3774], ["C", "2a", 0.3595, 0.4051, 0.1982], ["H", "2a", 0.024, 0.3537, 0.9103], ["H", "2a", 0.0793, 0.1499, 0.134], ["H", "2a", 0.1081, 1.0134, 0.3722], ["H", "2a", 0.1291, 0.7674, 0.7218], ["H", "2a", 0.1461, 0.4158, 0.5496], ["H", "2a", 0.2377, 0.1116, 0.5986], ["H", "2a", 0.2287, 0.6601, 0.0707], ["H", "2a", 0.2716, 0.9191, 0.8907], ["H", "2a", 0.3689, 0.5104, 0.712], ["H", "2a", 0.3649, 0.3126, 0.9282], ["H", "2a", 0.4985, 0.3479, 0.3893], ["O", "2a", 0.0203, 0.1712, 0.6641], ["O", "2a", 0.2324, 0.747, 0.9153], ["O", "2a", 0.3197, 0.2277, 0.8464], ["O", "2a", 0.3471, 0.7499, 0.4904], ["O", "2a", 0.4105, 0.2443, 0.1246], ["N", "2a", 0.2326, 0.754, 0.2716], ["N", "2a", 0.2367, 0.5787, 0.1653], ["N", "2a", 0.411, 0.4492, 0.3313]], "relaxed_in": "r²SCAN+rVV10", "before_relaxation": {"source": "a measured one from the Crystallography Open Database", "space_group": "P2_1", "cell": {"a": 8.54, "b": 5.225, "c": 10.269, "beta": 97.19}, "sites": [["C", "2a", 0.0048, 0, 0.1695], ["C", "2a", 0.0826, 0.8696, 0.2927], ["C", "2a", 0.1497, 0.6178, 0.8007], ["C", "2a", 0.1636, 0.2768, 0.6356], ["C", "2a", 0.2548, 0.4139, 0.7512], ["C", "2a", 0.333, 0.6689, 0.3794], ["C", "2a", 0.3609, 0.4171, 0.2033], ["H", "2a", 0.0154, 0.3764, 0.901], ["H", "2a", 0.0736, 0.132, 0.1423], ["H", "2a", 0.1009, 0.9976, 0.3626], ["H", "2a", 0.1263, 0.7477, 0.7321], ["H", "2a", 0.1429, 0.3955, 0.5628], ["H", "2a", 0.2278, 0.1386, 0.608], ["H", "2a", 0.229, 0.6498, 0.088], ["H", "2a", 0.251, 0.8788, 0.909], ["H", "2a", 0.3476, 0.4963, 0.7224], ["H", "2a", 0.36, 0.2898, 0.91], ["H", "2a", 0.484, 0.3848, 0.384], ["O", "2a", 0.0163, 0.1738, 0.6661], ["O", "2a", 0.2248, 0.7386, 0.916], ["O", "2a", 0.3052, 0.2298, 0.8495], ["O", "2a", 0.346, 0.7575, 0.4904], ["O", "2a", 0.4129, 0.2616, 0.1329], ["N", "2a", 0.2314, 0.7557, 0.274], ["N", "2a", 0.237, 0.5797, 0.1696], ["N", "2a", 0.4118, 0.4661, 0.3345]]}}, "values": {"formation_energy_eV_per_atom": -0.461, "energy_above_hull_meV_per_atom": 220, "cohesive_energy_eV_per_atom": 4.63, "band_gap_eV": 4.98, "gap_is_direct": false, "least_direct_gap_eV": 5.05, "density_g_per_cm3": 1.67, "volume_Å3_per_atom": 8.29, "magnetic_order": "none", "covalent_groups_of_non_metals_per_formula_unit": {"C7H11N3O5": 1}, "dimensions_of_bonding": 0, "is_polar": true, "nearest_neighbours_Å": {"H–O": 0.97, "H–N": 1.03, "C–H": 1.09, "C–O": 1.22, "C–N": 1.37}, "neighbours": {"C1": "2 H at 1.09 Å (109° apart) and 2 C at 1.51 and 1.52 Å (C–C–C 108°)", "C2": "1 H at 1.10 Å, 1 O at 1.42 Å, 1 N at 1.44 Å and 1 C at 1.51 Å", "C3 and C5": "1 H at 1.09 to 1.10 Å, 1 O at 1.42 Å and 2 C at 1.52 to 1.53 Å", "C4": "2 H at 1.09 and 1.10 Å (109° apart), 1 O at 1.43 Å and 1 C at 1.52 Å (O–C–C 113°)", "C6 and C7": "1 O at 1.22 to 1.23 Å and 2 N at 1.37 to 1.39 Å", "H1, H2, H3, H4, H5, H6 and H9": "1 C at 1.09 to 1.10 Å", "H7 and H11": "1 N at 1.03 to 1.04 Å, facing 1 O at 1.64 to 1.75 Å (N–H···O 165 to 171°)", "H8": "1 O at 0.98 Å, facing 1 O at 1.70 Å (O–H···O 174°)", "H10": "1 O at 0.97 Å, facing 1 O at 2.02 Å (O–H···O 141°)", "O1": "2 C at 1.42 and 1.43 Å (111° apart)", "O2 and O3": "1 H at 0.97 to 0.98 Å and 1 C at 1.42 Å", "O4 and O5": "1 C at 1.22 to 1.23 Å", "N1": "2 C at 1.38 and 1.44 Å and 1 N at 1.41 Å", "N2": "1 H at 1.04 Å, 1 C at 1.37 Å and 1 N at 1.41 Å (C–N–N 108°)", "N3": "1 H at 1.03 Å and 2 C at 1.37 and 1.39 Å (C–N–C 111°)"}, "lowest_mixture_of_other_formulas": [{"formula": "NH4CH2O2N", "space_group": "Ibam", "share_of_atoms": 0.423, "formation_energy_eV_per_atom": -0.731, "structure_is_from": "the Materials Project"}, {"formula": "NH4HCO3", "space_group": "Pccn", "share_of_atoms": 0.385, "formation_energy_eV_per_atom": -0.965, "structure_is_from": "the Materials Project"}, {"formula": "C", "share_of_atoms": 0.192}], "energy_above_that_mixture_meV_per_atom": 220}, "measured": ["Measured at 296 K: a = 8.540 Å, b = 5.225 Å, c = 10.269 Å and β = 97.19° (Robinson et al., Acta Crystallographica C, 1997; COD 2006145). The relaxed volume is 5.2% smaller. In the measured cell, the relaxed fractional coordinates put every atom but H within 0.14 Å of its measured place, and every H within 0.36 Å. A measured place of H is often rough, above all where it was found with X-rays, which hardly see H and put it too near the atom that it is bonded to."], "notes_on_the_results": {"notes": ["DFT reaches this structure both by itself and after a learned potential has taken the relaxation's first steps. No distortion of lower symmetry was looked for, except any that an order of spins or orbitals brings, so the crystal may be unstable against one.", "Its volume ends 5% smaller than in the measured structure from which it began. The calculation leaves out thermal and zero-point expansion.", "The strongest bonds, judged by their lengths, form separate C₇H₁₁O₅N₃ groups, and the shortest contact between those is H–O at 1.64 Å. Between atoms other than H it is O–N at 2.68 Å.", "No moments survive from a start with parallel spins.", "The band gap is indirect, from the zone-boundary point k = (0.5, 0, −0.5) to the zone-boundary point k = (0.5, 0.5, −0.5). The least direct gap lies at the zone-boundary point k = (0.5, 0, 0). Here k is in the reciprocal axes of the conventional cell."]}, "run_times": {"relaxation_and_ground_state": ["The learned potential PET-MAD, first guess at the structure, which DFT may not use (52 atoms): 34 s on 4 vCPUs (AMD EPYC).", "r²SCAN+rVV10 single point, 2 runs (52 atoms, 24 k-points, spin-polarised): 10 to 18 s each on 16 vCPUs.", "r²SCAN+rVV10 relaxation, 4 runs (52 atoms): from 21 s (18 k-points, 7 steps) to 35 s (24 k-points, 16 steps) on 16 vCPUs (Intel Xeon), summing to 1.8 min.", "r²SCAN+rVV10 single point with band energies, 3 runs (52 atoms, 24 k-points): from 12 s (bands at 10 k-points) to 20 s (bands at 45 k-points) on 16 vCPUs, summing to 48 s.", "Together these used 52 vCPU-minutes."]}}